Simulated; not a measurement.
{"formula": "AgGe2BO6", "space_group": "C2/c", "property": "band gap under pressure", "method": {"name": "r²SCAN, from cells of slightly less and more volume with the shape and atoms relaxed, at 0 K", "program": "dft", "known_error": "In our tests of r²SCAN on nine mostly stiff crystals without moments, the gap's dE/d ln V was on average 1.0 eV from the measured one and its dE/dP 7 meV per GPa, though a soft crystal's error per GPa can be many times that."}, "notes": ["The remaining notes are on the crystal's structure and ground state.", "r²SCAN puts Cu's and Ag's filled d levels too high, so such a compound's gap is typically 0.8 to 1.5 eV too narrow, and can close."], "caution": "Some of these results are doubtful; see the notes after them.", "values": {"gap_slope_with_pressure_meV_per_GPa": null, "gap_slope_with_log_volume_eV": null, "least_direct_gap_slope_with_log_volume_eV": null, "hydrostatic_bulk_modulus_GPa": 66.8}, "structure": {"cell": {"a": 10.079, "b": 10.261, "c": 5.72, "beta": 121.53}, "sites": [["Ag", "4e", 0, 0.1352, 0.25], ["Ge", "8f", 0.1961, 0.4148, 0.0694], ["B", "4e", 0, 0.8028, 0.25], ["O", "8f", 0.0916, 0.2707, 0.0045], ["O", "8f", 0.1039, 0.111, 0.7063], ["O", "8f", 0.1477, 0.4788, 0.7518]], "relaxed_in": "r²SCAN", "starting_structure": "a calculated one from the Alexandria database"}, "ground_state": {"method": "r²SCAN", "program": "dft", "energy_above_hull_meV_per_atom": 60, "band_gap_eV": 2.24, "magnetic_order": "none"}, "notes_on_the_results": {"notes": ["With 2% less and more volume (steps of 0.02 in ln V), and the shape and atoms relaxed, the pressure changes by +1.40 and −1.27 GPa, which is a bulk modulus of 66.8 GPa. Each 1% of volume changes a by 0.29%, b by 0.69% and c by −0.05%, and the angles too.", "The r²SCAN gap changes by −3 meV when squeezed and by +17 meV when stretched. Those make no single slope. The squeezed side alone gives a dE/d ln V of 0.17 eV and the stretched side 0.85, and neither counts as a result.", "The least direct gap changes by +18 meV when squeezed and by +9 meV when stretched. Those make no single slope. The squeezed side alone gives a dE/d ln V of −0.92 eV and the stretched side 0.47, and neither counts as a result."]}, "run_times": {"this_property": ["r²SCAN relaxation in a fixed cell, 9 runs (20 atoms, 168 k-points): from 13 s (2 steps) to 34 s (6 steps) on 16 vCPUs (AMD EPYC), summing to 3.3 min.", "r²SCAN single point with band energies, 3 runs (20 atoms, bands at 62 k-points): from 7 s to 11 s (both of those: 36 k-points) on 16 vCPUs (AMD EPYC), summing to 26 s.", "Together these used 59 vCPU-minutes."]}}